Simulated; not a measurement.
{"formula": "La5YCu6", "space_group": "Immm", "property": "Bader charges", "method": {"name": "r²SCAN, with Bader's analysis of the density", "program": "our DFT code", "known_error": "In our tests on over 100 crystals, our DFT code's and VASP's mean charges of an element differed by 0.01 e in the median, and by about 0.3 e at most, in perchlorates, where our DFT code's match a calculation with all the electrons."}, "notes": ["A Bader charge is not an oxidation state: in a salt it's usually smaller, and in an alloy it also counts how the atoms share the space.", "Our own script averages the atoms' charges, and gives any maximum of the density on a bond between two like atoms of a non-metal or metalloid to those atoms.", "Electrons between the atoms, as in an electride, count as an atom's unless the density has a maximum there."], "values": {"mean_charges_e": {"La": 1.19, "Y": 1.54, "Cu": -1.25}, "mean_basin_volumes_Å3": {"La": 24.1, "Y": 17.0, "Cu": 24.4}}, "structure": {"cell": {"a": 5.103, "b": 7.232, "c": 15.374}, "sites": [["La", "2a", 0, 0, 0], ["La", "4i", 0, 0, 0.3297], ["La", "4j", 0.5, 0, 0.1642], ["Y", "2d", 0.5, 0, 0.5], ["Cu", "4h", 0, 0.2207, 0.5], ["Cu", "8l", 0, 0.2655, 0.1597]], "relaxed_in": "r²SCAN", "starting_structure": "a calculated one from the Alexandria database"}, "ground_state": {"method": "r²SCAN", "program": "our DFT code", "energy_above_hull_meV_per_atom": 50, "magnetic_order": "none"}, "run_times": {"this_property": ["Our DFT code, r²SCAN single point with Bader charges (12 atoms, 320 k-points): 17 s on 16 vCPUs (AMD EPYC)."]}}